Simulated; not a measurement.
{"formula": "ScHf3Ir12", "space_group": "P4/mmm", "property": "optical response and colour of a metal", "method": {"name": "r²SCAN", "program": "dft", "known_error": "In our tests on 21 metals, its reflectance near 633 nm missed the measured one by 4 percentage points in the median, but by 19 to 28 in copper, TiN and AuAl₂, and in an earlier test by 38 in VN."}, "notes": ["The spectrum is that of independent particles, without local fields or spin–orbit coupling. The free electrons' damping isn't calculated, but taken as 0.1 eV. The transitions between bands are smeared by 0.1 eV, and their lifetimes, which would smooth peaks and dips, are left out.", "A reflectance is a flat surface's at normal incidence, and the colour is that of its mirror reflection in daylight. They and ε are means over polarisations. The film is free-standing and has that mean ε, and the sunlight is AM1.5G. The sphere is far smaller than the wavelength, and a value for a range is a mean over photon energy. The dip is the lowest clear local minimum from 390 to 750 nm, and its place is only rough.", "The lowest plasmon is taken as the first energy at which ε₁ rises through zero with an ε₂ under 2, or under 5 if that zero is sharp. The strongest peak of energy loss can lie far higher. Over 8 eV ε₁ often grazes zero, so the plasmon can be many eV wide, and another zero could have counted. Its energy hasn't been tested against measurement."], "values": {"unscreened_plasma_energy_of_free_electrons_eV": 5.66, "least_unscreened_plasma_energy_over_polarisations_eV": 5.36, "polarisation_of_plasmon_and_onset": "none, as they are those of the mean ε", "lowest_plasmon_eV": 13.94, "interband_onset_eV": null, "reflectance_percent": {"450 nm": 41, "550 nm": 52, "633 nm": 57, "650 nm": 56}, "permittivity_at_633_nm": {"ε1": -0.33, "ε2": 24}, "dip_in_reflectance": {"wavelength_nm": 450, "reflectance_percent": 41}, "interband_ε2": {"0.5 eV": 60, "0.75 eV": 38, "1 eV": 36, "1.25 eV": 45, "1.5 eV": 25, "2 eV": 23, "3 eV": 23, "5 eV": 16}, "plasmonic_quality_−ε1/ε2_at_633_nm": 0.01, "colour_CIELAB": {"L*": 78, "a*": 1, "b*": 8, "C*": 8}, "sunlight_absorbed_by_an_opaque_piece_percent": 38, "daylight_through_a_10_nm_film_percent": 23, "width_of_hyperbolic_range_eV": 0.0, "absorption_of_a_small_sphere_in_water_um2_per_um3": {"400 to 700 nm": 12, "700 to 1350 nm": 4.6}, "mean_interband_ε2_from_800_to_2500_nm": 40}, "structure": {"cell": {"a": 3.938, "c": 15.735}, "sites": [["Sc", "1a", 0, 0, 0], ["Hf", "1b", 0, 0, 0.5], ["Hf", "2g", 0, 0, 0.2491], ["Ir", "1c", 0.5, 0.5, 0], ["Ir", "1d", 0.5, 0.5, 0.5], ["Ir", "2h", 0.5, 0.5, 0.2495], ["Ir", "4i", 0, 0.5, 0.1246], ["Ir", "4i", 0, 0.5, 0.3747]], "relaxed_in": "r²SCAN", "starting_structure": "a guess, made by putting other elements into another crystal's structure, and relaxing or resizing it with learned potentials"}, "ground_state": {"method": "r²SCAN", "program": "dft", "energy_above_hull_meV_per_atom": 6, "magnetic_order": "none"}, "notes_on_the_results": {"notes": ["The free electrons' plasma energy is 5.66 eV (5.8 across c and 5.4 along c). The mean ε₁ first rises through zero at 1.78 eV, but with an ε₂ of 21 that is too damped to count as a plasmon. The lowest zero that is sharp, or has little loss, is the plasmon at 13.94 eV.", "Up to 8 eV, the mean ε₂ of the transitions between bands has local peaks of 51 at 1.2 eV, 24 at 3.1 eV and 31 at 4.0 eV. It is already over 1 at 0.3 eV, the lowest energy that is looked at, so no onset is given. A clear window, in which it stays under 1 just above the plasmon, is looked for only where the plasmon lies under 5 eV.", "Between 0.5 and 5 eV, a small sphere of it in water absorbs with its most prominent peak at 2.67 eV, where its cross-section for each volume is 17 μm² per μm³ and ε is 2.8 + 14i for the polarisation that absorbs most. By 5 eV that cross-section has risen further, to 31. The sphere's plasmon needs ε₁ near −3.5 and a small ε₂."]}, "run_times": {"this_property": ["r²SCAN single point with independent-particle optics (16 atoms, 256 k-points, 128-point k-mesh for the optics, 303 bands, k·p interpolation between the k-points): 9.4 min on 4 vCPUs (Intel Xeon)."]}}